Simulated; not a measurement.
{"formula": "Tl3HoSb2Se6", "space_group": "C2/m", "property": "effective masses", "method": {"name": "r²SCAN+rVV10 without spin–orbit coupling or phonons, as the bare bands' conductivity masses, averaged over each edge's carriers at 300 K", "program": "Our DFT code and BoltzTraP2 26.3.1", "known_error": "Without spin–orbit coupling, masses in compounds of Tl, Pb, Bi, Po or At can be far off, and in our tests on two lead chalcogenides were about four times the measured ones or more."}, "notes": ["A carrier's mass is the harmonic mean over directions.", "The distance to the next band is the least at one k-point, among the states within 0.1 eV of the edge.", "Spin–orbit coupling on its heavy atoms can change the masses markedly.", "Real 4f levels, which are left out, can lie within the gap, and then take the place of a band edge.", "Coordinates of k are in the reciprocal axes of the conventional cell.", "The remaining notes are on the crystal's structure and ground state.", "Ho is calculated as trivalent, with its 4f electrons held in the core, so their moment and levels are left out. Its PAW file is pslibrary's, regenerated with an added f projector that was set by agreement with VASP.", "Without spin–orbit coupling, a narrow gap in r²SCAN+rVV10 of a compound of Sb, Te, Hg or Tl can be too wide as well as too narrow.", "With spin–orbit coupling a gap in r²SCAN+rVV10 is usually too narrow, so it needn't be nearer the real one than the gap without.", "The ground state's values with spin–orbit coupling are our DFT code's without it, plus the changes that VASP finds in r²SCAN, since our DFT code can't add it with our PAW files that hold 4f electrons in the core."], "caution": "The crystal's structure or ground state is in some doubt; see the notes after the results.", "values": {"electron_mass_mₑ": 0.22, "electron_masses_by_direction_mₑ": {"at 7° from [10−1]": 0.13, "along b": 0.33, "at 13° from [101]": 0.38}, "electron_density_of_states_mass_mₑ": 0.25, "effective_density_of_conduction_states_at_300_K_per_cm3": 3.2e+18, "conduction_bottom_at": "zone-boundary point k = (0, 1, 0)", "distance_to_the_next_conduction_band_eV": 0.8, "hole_mass_mₑ": 1.0, "hole_masses_by_direction_mₑ": {"at 9° from [10−1]": 0.81, "along b": 1.1, "at 15° from [101]": 1.2}, "hole_density_of_states_mass_mₑ": 1.2, "effective_density_of_valence_states_at_300_K_per_cm3": 3.3e+19, "valence_top_at": "zone-boundary point k = (0, 0, 0.5)", "distance_to_the_next_valence_band_eV": 0.38}, "structure": {"cell": {"a": 7.19, "b": 12.454, "c": 7.944, "beta": 107.54}, "sites": [["Tl", "2a", 0, 0, 0], ["Tl", "4g", 0, 0.3343, 0], ["Ho", "2d", 0, 0.5, 0.5], ["Sb", "4h", 0, 0.1666, 0.5], ["Se", "4i", 0.2384, 0, 0.7075], ["Se", "8j", 0.2351, 0.3348, 0.7093]], "relaxed_in": "r²SCAN+rVV10", "starting_structure": "a calculated one from the Alexandria database"}, "ground_state": {"method": "r²SCAN+rVV10", "program": "our DFT code", "energy_above_hull_meV_per_atom": 5, "magnetic_order_without_4f_moments": "none"}, "notes_on_the_results": {"notes": ["The remaining notes are on the crystal's structure and ground state.", "The ground state's band edges weren't searched for again with spin–orbit coupling, so its gap with that may be too wide."]}, "run_times": {"this_property": ["Our DFT code, r²SCAN+rVV10 single point with band energies, 6 runs (12 atoms, 30 k-points): from 13 s (bands at 53 k-points) to 54 s (bands at 260 k-points) on 16 vCPUs (Intel Xeon), summing to 2.9 min.", "BoltzTraP2, band interpolation and Boltzmann transport (12 atoms, 3 bands, 778 irreducible k-points): 24 s on 4 vCPUs (Intel Xeon).", "Together these used 47 vCPU-minutes."]}}